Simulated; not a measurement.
{"formula": "C13H10FNO4S", "space_group": "Pc", "property": "electric field gradients and quadrupole couplings", "method": {"name": "r²SCAN+rVV10", "program": "dft", "known_error": "In our tests on 74 crystals, 83 quadrupole couplings of various elements lay typically 10% from the measured ones, and within 25% four times in five, though small ones can be far off."}, "notes": ["The gradients are for atoms at rest. Vzz is the tensor's principal value of largest size. A coupling is the size of eQVzz/h, for the isotope's tabulated quadrupole moment Q (Stone, IAEA, INDC(NDS)-0833, 2021). A site's number counts its element's sites in the structure's order.", "Our tests had no ²H, and no ¹⁴N in a molecule. Where water or a CH₃, NH₃ or NH₄ group turns, a measured coupling is an average, and can be far smaller.", "The remaining notes are on the crystal's structure and ground state.", "In a crystal of molecules, the gap in r²SCAN+rVV10 was typically 35 to 45% narrower than by G₀W₀ in our tests."], "values": {"sites": {"C1": {"Vzz_1e21_V_per_m2": 3.35, "asymmetry": 0.23}, "C2": {"Vzz_1e21_V_per_m2": 3.19, "asymmetry": 0.23}, "C3": {"Vzz_1e21_V_per_m2": 3.0, "asymmetry": 0.04}, "C4": {"Vzz_1e21_V_per_m2": 2.99, "asymmetry": 0.05}, "C5": {"Vzz_1e21_V_per_m2": 3.01, "asymmetry": 0.42}, "C6": {"Vzz_1e21_V_per_m2": 2.27, "asymmetry": 0.66}, "C7": {"Vzz_1e21_V_per_m2": -1.93, "asymmetry": 0.25}, "C8": {"Vzz_1e21_V_per_m2": 3.31, "asymmetry": 0.24}, "C9": {"Vzz_1e21_V_per_m2": 3.21, "asymmetry": 0.2}, "C10": {"Vzz_1e21_V_per_m2": 2.57, "asymmetry": 0.23}, "C11": {"Vzz_1e21_V_per_m2": 2.6, "asymmetry": 0.23}, "C12": {"Vzz_1e21_V_per_m2": -4.63, "asymmetry": 0.56}, "C13": {"Vzz_1e21_V_per_m2": -3.02, "asymmetry": 0.61}, "H1": {"Vzz_1e21_V_per_m2": 2.79, "asymmetry": 0.07, "isotope": "2H", "quadrupole_coupling_size_MHz": 0.193, "highest_NQR_line_MHz": 0.148}, "H2": {"Vzz_1e21_V_per_m2": 2.83, "asymmetry": 0.06, "isotope": "2H", "quadrupole_coupling_size_MHz": 0.195, "highest_NQR_line_MHz": 0.15}, "H3": {"Vzz_1e21_V_per_m2": 2.61, "asymmetry": 0.05, "isotope": "2H", "quadrupole_coupling_size_MHz": 0.18, "highest_NQR_line_MHz": 0.137}, "H4": {"Vzz_1e21_V_per_m2": 2.63, "asymmetry": 0.05, "isotope": "2H", "quadrupole_coupling_size_MHz": 0.182, "highest_NQR_line_MHz": 0.139}, "H5": {"Vzz_1e21_V_per_m2": 2.77, "asymmetry": 0.05, "isotope": "2H", "quadrupole_coupling_size_MHz": 0.192, "highest_NQR_line_MHz": 0.146}, "H6": {"Vzz_1e21_V_per_m2": 2.82, "asymmetry": 0.06, "isotope": "2H", "quadrupole_coupling_size_MHz": 0.195, "highest_NQR_line_MHz": 0.149}, "H7": {"Vzz_1e21_V_per_m2": 2.78, "asymmetry": 0.06, "isotope": "2H", "quadrupole_coupling_size_MHz": 0.192, "highest_NQR_line_MHz": 0.147}, "H8": {"Vzz_1e21_V_per_m2": 2.79, "asymmetry": 0.06, "isotope": "2H", "quadrupole_coupling_size_MHz": 0.193, "highest_NQR_line_MHz": 0.148}, "H9": {"Vzz_1e21_V_per_m2": 2.84, "asymmetry": 0.03, "isotope": "2H", "quadrupole_coupling_size_MHz": 0.196, "highest_NQR_line_MHz": 0.149}, "H10": {"Vzz_1e21_V_per_m2": 2.85, "asymmetry": 0.04, "isotope": "2H", "quadrupole_coupling_size_MHz": 0.197, "highest_NQR_line_MHz": 0.149}, "O1": {"Vzz_1e21_V_per_m2": 12.1, "asymmetry": 0.09, "isotope": "17O", "quadrupole_coupling_size_MHz": 7.47, "highest_NQR_line_MHz": 2.24}, "O2": {"Vzz_1e21_V_per_m2": 12.0, "asymmetry": 0.08, "isotope": "17O", "quadrupole_coupling_size_MHz": 7.4, "highest_NQR_line_MHz": 2.22}, "O3": {"Vzz_1e21_V_per_m2": -22.2, "asymmetry": 0.64, "isotope": "17O", "quadrupole_coupling_size_MHz": 13.8, "highest_NQR_line_MHz": 3.87}, "O4": {"Vzz_1e21_V_per_m2": -22.2, "asymmetry": 0.65, "isotope": "17O", "quadrupole_coupling_size_MHz": 13.8, "highest_NQR_line_MHz": 3.86}, "N": {"Vzz_1e21_V_per_m2": -2.29, "asymmetry": 0.06, "Vzz_axis": "at 61° to its shortest bond (to O)", "isotope": "14N", "quadrupole_coupling_size_MHz": 1.13, "highest_NQR_line_MHz": 0.867}, "S": {"Vzz_1e21_V_per_m2": -1.44, "asymmetry": 0.54, "isotope": "33S", "quadrupole_coupling_size_MHz": 2.41, "highest_NQR_line_MHz": 1.26}, "F": {"Vzz_1e21_V_per_m2": 27.4, "asymmetry": 0.24}}}, "structure": {"cell": {"a": 12.962, "b": 5.214, "c": 8.741, "beta": 91.33}, "sites": [["C", "2a", 0, 0.0104, 0], ["C", "2a", 0.0029, 0.3703, 0.6614], ["C", "2a", 0.0992, 0.0447, 0.4542], ["C", "2a", 0.1024, 0.422, 0.6154], ["C", "2a", 0.1515, 0.2585, 0.5131], ["C", "2a", 0.2614, 0.3033, 0.4745], ["C", "2a", 0.4679, 0.2068, 0.558], ["C", "2a", 0.5124, 0.0414, 0.453], ["C", "2a", 0.5208, 0.4188, 0.6173], ["C", "2a", 0.6121, 0.0877, 0.406], ["C", "2a", 0.6209, 0.4651, 0.5717], ["C", "2a", 0.6637, 0.2986, 0.4669], ["C", "2a", 0.9543, 0.1512, 0.6049], ["H", "2a", 0.1378, 0.0811, 0.8748], ["H", "2a", 0.1433, 0.4111, 0.159], ["H", "2a", 0.2835, 0.5048, 0.4803], ["H", "2a", 0.2822, 0.2224, 0.3642], ["H", "2a", 0.4693, 0.1229, 0.9107], ["H", "2a", 0.4839, 0.4553, 0.1982], ["H", "2a", 0.6511, 0.0376, 0.8271], ["H", "2a", 0.6661, 0.3753, 0.1156], ["H", "2a", 0.9579, 0.1764, 0.9585], ["H", "2a", 0.9631, 0.4942, 0.7401], ["O", "2a", 0.3224, 0.1283, 0.1092], ["O", "2a", 0.3257, 0.2725, 0.7614], ["O", "2a", 0.8126, 0.2272, 0.7528], ["O", "2a", 0.8128, 0.1162, 0.1132], ["N", "2a", 0.8525, 0.0829, 0.6605], ["S", "2a", 0.3414, 0.1455, 0.6166], ["F", "2a", 0.7607, 0.3422, 0.4237]], "relaxed_in": "r²SCAN+rVV10", "starting_structure": "a measured one from the Crystallography Open Database"}, "ground_state": {"method": "r²SCAN+rVV10", "program": "dft", "energy_above_hull_meV_per_atom": 367, "magnetic_order": "none"}, "notes_on_the_results": {"notes": ["Among the atoms of N, Vzz lies along 2 different directions.", "By Löwdin's projections, N's p orbital along the axis of Vzz holds 1.13 electrons, and the two across it 1.06 each on average. These counts move charge from anions to cations, so they compare only between sites with like neighbours, and to about 0.03 electron. In our tests an imbalance of under 0.2 electron followed the gradient poorly."]}, "run_times": {"this_property": ["r²SCAN+rVV10 single point with electric field gradients (60 atoms, 60 k-points): 28 s on 16 vCPUs (AMD EPYC).", "r²SCAN+rVV10 single point (60 atoms, 60 k-points): 46 s on 16 vCPUs (AMD EPYC).", "Together these used 20 vCPU-minutes."]}}